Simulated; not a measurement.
{"formula": "Lu3U2O10", "space_group": "C2/m", "property": "orbital make-up of the electronic states", "method": {"name": "r²SCAN+U (U = 1 eV on uranium), with Löwdin's projections of the states", "program": "dft", "known_error": "We haven't tested it with a U on an f shell, and without a U another choice of orbitals often changes a share by 10 to 60% of itself, and typically moves a centre by 0.1 eV, or by 0.3 for an early metal's d and 0.7 for a metal's p."}, "notes": ["The DFT code projects the states on free atoms' orbitals, made orthogonal by Löwdin's method, and our own script averages over energy, so counts and shares are approximate.", "A shell's centre is the mean energy of the middle 80% of its filled states, over all its element's atoms, and its marks are the means around their 10% and 90% points. Its count includes its share of the bonds, so a formally empty shell has one too.", "What a shell has below the lowest energy that is counted, as in the 2s bands of N, O and F, is left out, so its count can be short.", "Energies are from the valence-band top, and states are counted down to −12 eV. A shell may have gaps between its marks, so its centre is a mean and needn't be a level. Weight in a distant band can pull a mark far out, and the centre too.", "The U lowers the filled states of the shell that it acts on and raises the empty ones, so these figures depend on its size.", "In reality the 5f states of U are much changed by spin–orbit coupling and by correlation, which are left out, so their figures are only a rough guide.", "The shares of the highest filled and the lowest empty state are means over any states that are degenerate with them. Those within 0.3 eV can differ, since a flatter band nearby can outweigh that state.", "The rest of the states lies in shells that aren't named, such as most elements' outer s, or in no orbital, as between the atoms. Most metals' empty p shells aren't projected on, so their neighbours' counts and shares take in part of that weight.", "The d shells of Lu and U are wide enough to take in part of the neighbours' states, so their weight in the filled states can be too high.", "r²SCAN puts Lu's filled 4f levels too high, so their centre is too shallow.", "These states are calculated without spin–orbit coupling, which would split Lu 4f.", "The remaining notes are on the crystal's structure and ground state.", "The ground state's moments on uranium are the spins alone, without the orbital moments that spin–orbit coupling brings. The real moments on uranium, and their order, may be quite different, or they may vanish.", "In our tests on UO₂, CeO₂ and CeF₃, the gap in r²SCAN+U was about 1 to 3 eV too narrow (against the measured gaps in Chen and Kaltsoyannis, J. Phys. Chem. C 126, 11426, 2022; Lukens et al., Chemical Science, 2023; and Itoh et al., Journal of Luminescence, 2009).", "r²SCAN+U can choose the wrong magnetic order, or give one to a crystal that really has none."], "caution": "The crystal's structure or ground state is in some doubt; see the notes after the results.", "structure": {"cell": {"a": 11.578, "b": 5.27, "c": 8.234, "beta": 133.35}, "sites": [["Lu", "2a", 0, 0, 0], ["Lu", "4i", 0.3964, 0, 0.596], ["U", "4i", 0.1987, 0, 0.795], ["O", "4h", 0, 0.2386, 0.5], ["O", "8j", 0.1031, 0.2499, 0.8942], ["O", "8j", 0.2026, 0.2547, 0.2933]], "relaxed_in": "r²SCAN+U (U = 1 eV on uranium)", "starting_structure": "a guess, made by putting other elements into another crystal's structure, and relaxing or resizing it with learned potentials"}, "values": {"filled_shells": {"Lu 5d": {"electrons_per_atom": 1.1, "centre_eV": -4.28, "lower_mark_eV": -5.7, "upper_mark_eV": -2.4}, "Lu 4f": {"electrons_per_atom": 14.0, "centre_eV": -3.12, "lower_mark_eV": -3.6, "upper_mark_eV": -2.6}, "U 6d": {"electrons_per_atom": 1.5, "centre_eV": -5.07, "lower_mark_eV": -6.0, "upper_mark_eV": -3.1}, "U 5f": {"electrons_per_atom": 2.4, "centre_eV": -2.71, "lower_mark_eV": -4.7, "upper_mark_eV": -0.1}, "O 2p": {"electrons_per_atom": 4.7, "centre_eV": -3.63, "lower_mark_eV": -5.5, "upper_mark_eV": -1.9}}, "shares_within_0.3_eV_of_the_valence_band_top_percent": {"U 5f": 89, "O 2p": 8, "Lu 5d": 1, "the rest": 2}, "shares_within_0.3_eV_of_the_conduction_band_bottom_percent": {"U 5f": 75, "O 2p": 20, "Lu 5d": 1, "U 6d": 1, "the rest": 3}, "shares_of_the_highest_filled_state_percent": {"U 5f": 85, "O 2p": 13, "the rest": 2}, "shares_of_the_lowest_empty_state_percent": {"U 5f": 81, "O 2p": 14, "Lu 5d": 2, "U 6d": 1, "the rest": 3}, "other_spins_edge_below_the_valence_band_top_eV": 1.02, "other_spins_edge_above_the_conduction_band_bottom_eV": 0.94, "top_and_bottom_have_opposite_spins": false}, "ground_state": {"method": "r²SCAN+U", "program": "dft", "energy_above_hull_meV_per_atom": 18, "magnetic_order": "ferromagnetic", "kind_of_order_is_decided_in_this_method": false}, "notes_on_the_results": {"notes": ["The remaining notes are on the crystal's structure and ground state.", "The magnetic order is undecided, since the lowest states are too close to rank with confidence.", "The electrons with a U may settle in several states, and this is the lowest that a search found in this cell."]}, "run_times": {"this_property": ["r²SCAN+U single point with density of states (15 atoms, 7×7×7 k-mesh, 13×13×13 k-mesh for the density of states, spin-polarised): 2.6 min on 16 vCPUs (AMD EPYC)."]}}